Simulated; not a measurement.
{"formula": "LaInTe2", "space_group": "Amm2", "property": "lattice thermal conductivity", "of": {"temperature_K": 600}, "method": {"name": "the phonons' Boltzmann equation with three-phonon, four-phonon and isotope scattering, and wave-like tunnelling between branches, on forces from r²SCAN+rVV10", "program": "The DFT code, phono3py 4.13 and FourPhonon 1.3, with our own scripts for the force constants", "known_error": "In our tests near 300 K, some in PBEsol, crystals that were too anharmonic for this method or had imaginary modes came out at 0.3 to 4 times the measured value."}, "notes": ["The crystal is taken as perfectly ordered, and any mixing of its elements on one kind of site, as in a solid solution, would usually lower the conductivity, and greatly if their masses differ widely.", "An element's sites are numbered in the order in which the structure lists them.", "Wavevectors q are in the reciprocal axes of the conventional cell.", "The values leave out spin–orbit coupling."], "caution": "Some of these results are doubtful; see the notes after them.", "values": {"conductivity_W_per_m_K": null}, "structure": {"cell": {"a": 4.653, "b": 4.427, "c": 12.048}, "sites": [["La", "2a", 0, 0, 0], ["In", "2b", 0.5, 0, 0.1981], ["Te", "2a", 0, 0, 0.7104], ["Te", "2b", 0.5, 0, 0.4344]], "relaxed_in": "r²SCAN+rVV10", "starting_structure": "a calculated one from the Alexandria database"}, "ground_state": {"method": "r²SCAN+rVV10", "program": "dft", "energy_above_hull_meV_per_atom": 0, "magnetic_order": "none"}, "notes_on_the_results": {"notes": ["The conductivity isn't settled, since at 600 K the calculated widths of its phonons are on average 8.6% of their frequencies, and we trust this perturbation theory only up to 8%. Without four-phonon scattering, whose calculated rates are unsure once they are so high, the mean width would be 5.2%. The fitted force constants give no imaginary phonon.", "The solution itself came to 0.67 W/(m K), as a mean over directions. That and the figures below may be far off, and count as no values. In our tests, crystals that were too anharmonic mostly came out at 0.4 to 0.9 times their measured conductivities, but CuI at 4 times. The force constants were fitted to the forces in 192 randomly displaced supercells, with Born charges found by perturbation theory with r²SCAN.", "By direction, the solution came to 0.76 W/(m K) along a, 0.82 along b and 0.42 along c.", "The heat capacity is 1.33 MJ/(m³ K). In displacements as large as classical thermal motion's, the cubic forces are 26% of the harmonic ones. The strongest bonds set that figure, which says little of a loosely held atom. Over all the modes, most of which carry little heat, the phonons' widths are on average 8.6% of their frequencies, and would be 5.2% without four-phonon scattering. Four-phonon collisions make 33% of the scattering of those that carry the heat.", "Half of the heat is carried by phonons below 50 cm⁻¹, and nine tenths below 102, in a spectrum that reaches 172 and whose widest gap runs from 152 to 163. Half is carried by free paths of over 2.9 nm, in modes that hold 4.1% of the heat capacity. Half is carried by phonons that are faster than 1.7 km/s, and half by those that live longer than 1.7 ps. These medians follow whichever modes still carry the heat, so more scattering can raise them.", "By frequency, in steps of 20 cm⁻¹ from zero, the shares of the heat are 13, 23, 27, 18, 9 and 7%, with 4% above 120. By branch, counted from the lowest at each wavevector, the first 6 carry 21, 28, 12, 18, 5 and 2%, and the other 6 together 13%.", "These are the 8 modes with the largest shares of the heat on this mesh of 3,570 wavevectors, each with its number of equivalent wavevectors, its frequency, speed and lifetime, and their joint share: branch 2 at q = (0, 0, 1/7), ×2, 8 cm⁻¹, 1.9 km/s, 88 ps, 1.9%; branch 1 at q = (1/15, 1/17, 0), ×4, 11 cm⁻¹, 1.8 km/s, 47 ps, 1.7%; branch 2 at q = (1/15, 1/17, 1/7), ×8, 17 cm⁻¹, 2.2 km/s, 10 ps, 1.0%; branch 1 at q = (1/15, 1/17, 1/7), ×8, 14 cm⁻¹, 1.7 km/s, 15 ps, 0.9%; branch 4 at q = (1/15, 0, 2/7), ×4, 33 cm⁻¹, 3.4 km/s, 8.1 ps, 0.8%; branch 2 at q = (0, 1/17, 1/7), ×4, 14 cm⁻¹, 2.5 km/s, 11 ps, 0.8%; branch 1 at q = (1/15, 0, 0), ×2, 10 cm⁻¹, 2.0 km/s, 24 ps, 0.7%; branch 1 at q = (1/15, 2/17, 1/7), ×8, 21 cm⁻¹, 2.0 km/s, 8.8 ps, 0.6%. The modes nearest Γ also stand for the longer waves that the mesh misses, so their shares, and those of the lowest frequencies, depend on the mesh. The four-phonon rates are sampled at random, so the lifetime and share of a mode that is scattered mostly that way can be far off.", "It would be 63% higher without four-phonon scattering, the same with one isotope of each element, and 3% lower by relaxation times, which treat every collision as resisting the flow. Tunnelling between modes gives 20% of it, or 0.13 W/(m K), which is left out of the shares of the heat above. Our own correction for the longest sound waves, which phono3py's mesh samples poorly, gives 4% of the conductivity. In grains of 100 nm, whose walls scatter every phonon, it is 0.63 W/(m K), or 94% as much. That includes 0.14 W/(m K) of tunnelling, which was calculated again with the walls' scattering added to the modes' widths. Of the heat in those grains, tunnelling aside, half is carried below 53 cm⁻¹ and nine tenths below 104, and the lowest three branches carry 59%. With tunnelling, the conductivity within such a grain is 0.72 W/(m K) along a, 0.78 along b and 0.38 along c. Tunnelling isn't calculated again for the mean values without four-phonon scattering and with one isotope of each element, but is held at 0.13 W/(m K).", "By the fitted force constants, the lowest optical mode at Γ is 15 cm⁻¹, moving the atoms mostly along b, with 75% of its kinetic energy on In, 14% on La and 11% on Te (10% on Te2); and the lowest mode of the waves that double the cell, at the zone-boundary point q = (0, 0, 1), is 14 cm⁻¹, moving the atoms mostly along b, with 96% of its kinetic energy on In. Under 40 cm⁻¹ the fit can be off by tens of cm⁻¹, and can hide a weak instability. A mode can be low because its atoms are heavy, so these shares needn't show which atom is held most loosely.", "At 600 K its phonons are strongly damped. Heat then also shifts their frequencies, which is left out, and can change the value by a third or more.", "In its harmonic spectrum, by frozen waves, a mode at Γ or on the zone's boundary is too soft, beside the calculation's noise, to be sure of its frequency or that it's real.", "The remaining notes are on the crystal's structure and ground state.", "In r²SCAN+rVV10, a gap as narrow as this crystal's is often half the real one, or less."]}, "run_times": {"this_property": ["Drawing of randomly displaced supercells: 1 s on 4 vCPUs (AMD EPYC).", "r²SCAN+rVV10 single point, 196 runs: from 9 s (16 atoms, 3×3×3 k-mesh) to 50 s (32 atoms, 48 k-points) on 16 vCPUs, summing to 57 min.", "r²SCAN DFPT permittivity and Born charges with their ground state (4 atoms, 324 k-points, further k-points of its own for the field's response): 35 s on 16 vCPUs (AMD EPYC).", "phono3py and FourPhonon, phonon Boltzmann transport with three-phonon scattering and randomly sampled four-phonon processes, after a fit of force constants to given forces (4 atoms, 3,570 three-phonon q-points): 9.2 min on 16 vCPUs (AMD EPYC).", "Together these used 18 vCPU-hours."]}}